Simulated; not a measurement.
{"fragment": "MoCp2Cl2", "formula": "MoC10H10Cl2", "abbreviations": {"Cp": "cyclopentadienyl, C5H5"}, "face": "Mo(110)", "about": "Part of a network of reactions for the thermal atomic layer deposition of Mo on itself. The slab was cut from the crystal at rev-vdW-DF2's lattice (a = 3.149 Å), and is 6.7 Å thick, with its lowest 50% of atoms held. In rev-vdW-DF2's tests of this slab with Cl, CO and an adatom, a finer k-mesh than the energies' moved an energy of adsorption by up to 0.03 eV (1.5%), a wider cell (where the site was the same) by 0.02 eV (0.8%), and more held layers by 0.02 eV (0.9%), where the percentages are of those energies' mean size. ", "method": "Plane-wave PAW DFT. rev-vdW-DF2 made the structures and vibrations, from starts that learned potentials proposed, and r²SCAN+rVV10, optB88-vdW and RPBE are single points on those structures. optB88-vdW is close kin to rev-vdW-DF2, so their agreement shows little, and RPBE has no dispersion, so it binds large fragments too weakly. A star marks what is adsorbed. Each fragment is alone in its cell on a clean face, where a film that grows is crowded and rough. Energies are electronic, with no zero-point energy unless they say so. The slab is Mo100, with its lowest 50 atoms held, in a cell of 1.75 nm² by 27.5 Å, with a dipole correction. Its k-mesh is 2×2 shifted for structures and 3×3 for energies, which are extrapolated from a Gaussian smearing of 0.2 eV. Each energy had a search for lower electronic states. rev-vdW-DF2's also tested for a magnet, and the other methods have spin only where it found one. Free molecules and solids were relaxed in rev-vdW-DF2 too, in cells and meshes of their own, and each method has one cutoff for them and the slab. Atoms count as bonded within 1.22 times the sum of their covalent radii plus 0.1 Å, and hollows of different stacking aren't told apart. Wavenumbers are with the slab held still, so by the reduced mass the stretch of a bond to one of its atoms is too low, by up to about half where that atom is much the lighter.", "search": "The learned potential PET-MAD relaxed 64 starts, which were made by bringing the free molecule down onto the face, so a form that lies behind a barrier isn't among them. It then tried 32 changes to the lowest. Another learned potential relaxed 96 more starts. DFT relaxed 5 of the proposed structures. Its state came from none of those searches' starts, but from a second search or a saddle's descent. Its metal stayed off the slab. ", "known_errors": ["Against 9 binding energies of H, O and small molecules on Ru, Rh and Ir, derived from measurements, the mean absolute error was 0.33 eV (29% of the mean size) in rev-vdW-DF2, 0.49 (43%) in r²SCAN+rVV10, 0.33 (29%) in optB88-vdW and 0.29 (25%) in RPBE. In rev-vdW-DF2, all of them were too strong. RPBE's error is mostly that of NH₃ and two alkanes, which it binds too weakly or not at all. In rev-vdW-DF2, 7 differences between them of over 0.2 eV (0.61 on average) were 25% off, and 100% had the right sign. So rev-vdW-DF2 missed our pass mark (0.2 eV and 25%, with differences under 50% off and 85% right in sign). Trends between faces are barely tested. No measured case had a halogen, a precursor or a large ligand, or was on Mo or a compound.", "In all 26 whole reactions that were checked against tabulated enthalpies (of metal halides, carbonyls and RuO₄), all four methods put the way from the gaseous precursor to the film too far uphill, by a mean 1.6 to 1.9 eV a molecule (47% to 57% of the mean size). Their spread doesn't show this error, and how it's shared among the steps is unknown.", "A random 75 early fragments were searched again, about three times as hard and from another seed. In rev-vdW-DF2 that found a state over 0.1 eV lower (3% of a mean formation energy) in 6 of them, by at most 0.8 eV. The larger ones among them had had about 50 to 65 starts on PET-MAD, where later ones have 112."], "first_starts_that_became_something_else_on_PET-MAD": {"MoCp2* + 2 Cl*": 14, "MoCp2Cl* + Cl*": 8, "MoH(cyclo[CCHCHCHCH])CpCl* + Cl*": 3, "Mo(cyclo[CCHCHCHCH])(Cp)* + 2 Cl* + H*": 2, "others": 1}, "adsorption_energy_eV": {"reaction": "MoCp2Cl2(g) → MoCp2Cl2*", "rev-vdW-DF2": -3.28, "r²SCAN+rVV10": -3.61, "optB88-vdW": -3.09, "RPBE": -0.93, "range": "2.68 eV, 98% of their mean size (0.52 eV without RPBE)", "signs": "agree"}, "formation_energy_eV": {"reaction": "Mo(solid) + 10 CH4(g) + 2 HCl(g) → MoCp2Cl2* + 16 H2(g)", "rev-vdW-DF2": 7.52, "r²SCAN+rVV10": 8.55, "optB88-vdW": 7.53, "RPBE": 11.63, "range": "4.11 eV, 47% of their mean size (1.03 eV without RPBE)", "signs": "agree"}, "desorption": {"about": "Whole, by detailed balance with an ideal gas, assuming that every collision sticks with no barrier, on 15 sites a nm². It may react sooner. The adsorbate's atoms vibrate harmonically on a rigid slab, with imaginary modes and those under 50 cm⁻¹ raised to that, which understates the entropy of what is loosely bound.", "°C": [200, 300, 400], "rev-vdW-DF2_zero_point_change_on_adsorbing_eV": -0.24, "free_energy_of_adsorption_at_10_Pa_eV": {"rev-vdW-DF2": [-2.09, -1.8, -1.52], "r²SCAN+rVV10": [-2.42, -2.13, -1.85], "optB88-vdW": [-1.9, -1.61, -1.33], "RPBE": [0.27, 0.55, 0.83]}, "log10_rate_constant_per_s": {"rev-vdW-DF2": [-18.6, -12.2, -7.8], "r²SCAN+rVV10": [-22.1, -15.1, -10.3], "optB88-vdW": [-16.6, -10.6, -6.4], "RPBE": [6.5, 8.5, 9.8], "range": [28.6, 23.6, 20.1], "range_without_RPBE": [5.5, 4.5, 3.9]}}, "in_rev-vdW-DF2": {"bonded": "Mo to 1 Mo; C to 2 Mo (×2); C to 1 Mo (×3); H to 1 Mo; Cl to 2 Mo; Cl to 1 Mo", "bonds_to_the_slab_Å": {"Mo1–Mo(s)": [3.22], "C12–Mo(s)": [2.31, 2.38], "C14–Mo(s)": [2.27], "H15–Mo(s)": [2.03], "C16–Mo(s)": [2.48], "C18–Mo(s)": [2.22], "C20–Mo(s)": [2.26, 2.45], "Cl22–Mo(s)": [2.5, 2.72], "Cl23–Mo(s)": [2.48]}, "own_bonds_Å": {"Mo1–C2": 2.25, "Mo1–C4": 2.35, "C2–C4": 1.43, "Mo1–C6": 2.35, "C4–C6": 1.41, "Mo1–C8": 2.23, "C6–C8": 1.43, "Mo1–C10": 2.18, "C2–C10": 1.44, "C8–C10": 1.45, "Mo1–C12": 2.27, "Mo1–H13": 1.79, "C12–H13": 1.26, "Mo1–C14": 2.23, "C12–C14": 1.51, "C14–H15": 1.15, "C14–C16": 1.46, "C16–C18": 1.46, "C12–C20": 1.55, "C18–C20": 1.48, "Mo1–Cl22": 2.52, "Mo1–Cl23": 2.55}, "bader_charge_e": -1.68, "bader_charges_e": {"Mo1": 1.23, "C2": -0.14, "C4": -0.1, "C6": -0.11, "C8": -0.14, "C10": -0.14, "C12": -0.48, "C14": -0.33, "C16": -0.17, "C18": -0.2, "C20": -0.3, "Cl22": -0.63, "Cl23": -0.61}, "work_function_eV": {"clean": 4.84, "with_it": 3.95}, "d_band_centre_of_the_bonded_atoms_when_clean_eV": -0.2, "largest_move_of_a_slab_atom_Å": 0.2, "wavenumbers_cm-1": "46 49 56 60 97 97 110 132 149 187 198 220 245 255 263 268 341 368 377 381 466 551 571 580 586 651 690 714 734 780 791 796 800 813 818 822 851 855 877 907 919 966 979 983 1002 1024 1034 1052 1094 1145 1181 1239 1262 1283 1318 1348 1381 1396 1417 1782 2347 2994 3042 3077 3130 3133 3143 3147 3154", "poses_and_their_eV_above_it_on_the_structures_mesh": [["Mo to 1 Mo; C to 2 Mo (×2); C to 1 Mo (×3); H to 1 Mo; Cl to 2 Mo; Cl to 1 Mo", 0.0], ["C to 2 Mo (×3); C to 1 Mo (×2); H to 1 Mo; Cl to 2 Mo", 0.73], ["C to 3 Mo; C to 2 Mo; C to 1 Mo (×3); H to 1 Mo; Cl to 2 Mo", 0.76], ["C to 1 Mo (×3); C to 3 Mo; C to 2 Mo; H to 1 Mo; Cl to 2 Mo", 0.76]], "structure_Å": "Mo1 0.00 0.00 3.26; C2 -0.90 -0.69 5.21; H3 -1.69 -1.44 5.28; C4 0.50 -0.93 5.36; H5 0.97 -1.90 5.46; C6 1.19 0.30 5.26; H7 2.27 0.42 5.30; C8 0.23 1.34 5.03; H9 0.45 2.40 4.94; C10 -1.08 0.73 5.01; H11 -2.03 1.25 4.93; C12 -1.72 0.37 1.82; H13 -1.60 -0.54 2.68; C14 -1.04 1.66 2.20; H15 -0.03 1.97 1.73; C16 -2.04 2.72 2.31; H17 -1.83 3.70 2.75; C18 -3.37 2.12 2.34; H19 -4.15 2.47 3.02; C20 -3.23 0.70 1.99; H21 -3.86 -0.02 2.52; Cl22 2.15 0.81 2.22; Cl23 0.45 -2.41 2.55; Mo(s) -0.29 -0.36 0.07; Mo(s) -2.94 -0.31 -0.02; Mo(s) -1.10 2.37 0.04; Mo(s) -3.90 2.23 0.19; Mo(s) 2.59 -0.31 0.03; Mo(s) 1.65 2.28 -0.01; Mo(s) 0.72 -2.88 0.13"}, "doubts": ["Some of these results are doubtful; see the notes after them."], "notes_on_the_results": {"doubts": ["In DFT 1 of its 5 starts didn't stay whole, and the lowest of those became Mo(cyclo[CCHCHCHCH])CpCl* + Cl* + H*, so this minimum may be a high and short-lived one, whose energy is no guide to how strongly the face binds it."]}, "run_times": ["a search for a fragment's poses with the learned potential PET-MAD (123 atoms): 696 s on 16 vCPUs (AMD EPYC).", "relaxations with a learned potential, and not DFT (123 atoms): 15 s on one shared H100.", "rev-vdW-DF2 relaxation of a slab, 6 runs (100 to 123 atoms): 112 to 3,366 s each on 16 vCPUs (AMD EPYC, Intel Xeon).", "rev-vdW-DF2 single point on a slab, with a search for lower electronic states, 2 runs (100 atoms): 46 to 698 s each on 16 vCPUs (AMD EPYC).", "r²SCAN+rVV10 single point on a slab, with a search for lower electronic states, 2 runs (100 to 123 atoms): 342 to 356 s each on 16 vCPUs (AMD EPYC).", "optB88-vdW single point on a slab, with a search for lower electronic states, 2 runs (100 to 123 atoms): 82 to 137 s each on 16 vCPUs (AMD EPYC).", "RPBE single point on a slab, with a search for lower electronic states, 2 runs (100 to 123 atoms): 78 to 97 s each on 16 vCPUs (AMD EPYC).", "a run of the DFT code that needed more memory (123 atoms): 319 s on 16 vCPUs (AMD EPYC).", "rev-vdW-DF2 single point on a slab, with a search for lower electronic states (123 atoms): 297 s on 32 vCPUs (AMD EPYC).", "rev-vdW-DF2 force constants of an adsorbate by finite differences in the DFT code, 4 runs (123 atoms): 1,120 to 3,594 s each on 16 vCPUs (AMD EPYC, Intel Xeon)."]}